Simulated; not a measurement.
{"formula": "AgCoO2", "space_group": "P6_3/mmc", "property": "band gap", "method": {"name": "HSE06, without phonons or spin–orbit coupling, but for the values that name the coupling", "program": "dft", "known_error": "In our tests on eight compounds of Cr, Fe, Co or Ni without moments, HSE06's gap was always wider than the measured one, by 0.5 to 2.3 eV, about as much as it lay above plain r²SCAN's."}, "notes": ["If this gap lies between the filled and the empty d levels of Co, HSE06 may overstate it, since in pyrite it sets such levels over 1 eV farther apart than GW does (Zhang and Jiang, 2021, Front. Chem. 9, 747972).", "HSE06's band edges were sought on its k-mesh, at points where the ground state's bands lie at or near their edges, and where its own levels pointed to a narrower gap. So a place that symmetry doesn't fix is usually taken from those bands, and is only rough.", "Coordinates of k are in the reciprocal axes of the conventional cell."], "values": {"band_gap_eV": 2.75, "gap_type": "indirect", "valence_top_at": "M", "conduction_bottom_at": "near k = (0.31, 0, 0)", "least_direct_gap_eV": 3.52, "least_direct_gap_at": "near k = (0.28, 0, 0)", "band_gap_with_spin_orbit_eV": 2.74}, "structure": {"cell": {"a": 2.867, "c": 12.254}, "sites": [["Ag", "2c", "1/3", "2/3", 0.25], ["Co", "2a", 0, 0, 0], ["O", "4f", "1/3", "2/3", 0.0784]], "relaxed_in": "r²SCAN+U (U = 2.3 eV on Co)", "starting_structure": "a calculated one from the Materials Project"}, "ground_state": {"method": "r²SCAN+U", "program": "dft", "energy_above_hull_meV_per_atom": 0, "band_gap_eV": 1.74, "magnetic_order": "none"}, "notes_on_the_results": {"notes": ["The gap with spin–orbit coupling is HSE06's, less the 0.01 eV that the coupling takes from the gap in r²SCAN on this structure."]}, "run_times": {"this_property": ["HSE06 single point with band energies (8 atoms, 128 k-points, bands at 4 k-points): 41 s on 16 vCPUs (AMD EPYC).", "r²SCAN single point, 2 runs (8 atoms): 4 s (128 k-points) and 6 s (507 k-points) on 4 vCPUs (AMD EPYC).", "r²SCAN single point with band energies, 2 runs (8 atoms, 128 k-points): 6 s (bands at 28 k-points) and 7 s (bands at 80 k-points) on 4 vCPUs.", "r²SCAN+SOC single point with band energies (8 atoms, 128 k-points, with a search for the band edges): 21 s on 16 vCPUs (AMD EPYC).", "Together these used 18 vCPU-minutes.", "Of these, the runs added for a hybrid functional used 11 vCPU-minutes.", "Of these, the runs added for a study of the band edges with spin–orbit coupling used 7.1 vCPU-minutes."]}}